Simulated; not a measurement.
{"subject": "Diffusion of one Cu adatom on one layer of pseudomorphic W on Ru(0001)", "series": ["Adatoms on one layer of pseudomorphic W on Ru(0001), in which the adatom changes", "Cu adatoms on Ru(0001), with a pseudomorphic cap beneath them, in which the cap changes"], "substrate": "The cell has Ru₄₈W₁₆ and one adatom, in 10.79 × 10.79 Å at 60°, and is 21.9 Å high. It was cut from the hcp crystal (a = 2.697 Å in r²SCAN+rVV10, and r²SCAN+rVV10's c/a of 1.577), with close-packed rows along x, and its lowest 32 atoms are held. The added element's arrangement is a chosen model, begun on the sites that continue the metal's own stacking, and wasn't compared with others, such as mixed, clustered or misfitted ones. The clean slab was relaxed in each semilocal method, also from one random shake, which found nothing lower by over 0.02 eV. No other reconstruction was tried, whatever the real face does.", "method": {"r²SCAN+rVV10": "Plane-wave PAW in the DFT code, with a cutoff of 450 eV (the middle of a smooth one), 3 × 3 k-points centred on Γ, Gaussian smearing of 0.15 eV extrapolated to zero, and a dipole correction. Sites and saddles were run without spin, unless a test of each found a lower magnetic state. Each site and saddle is converged to 0.03 eV/Å on DFT's own forces, and each saddle's DFT curvature along its path is negative or nearly zero, unless a doubt says otherwise. Forces had an SCF tolerance of 1e-6 eV an atom, which is looser than the default. Each energy had the default, and the program's search for lower electronic states.", "PBEsol": "Converged in the same way at its own lattice constant (-0.2%), with a cutoff of 420 eV. Its points began at r²SCAN+rVV10's, and it had no search of its own for other sites or paths.", "RPBE": "Converged in the same way at its own lattice constant (+1.4%), with a cutoff of 420 eV. Its points began at r²SCAN+rVV10's, and it had no search of its own for other sites or paths.", "search": "The learned potential PET-MAD-S v1.6.0, corrected to this case's 12 r²SCAN+rVV10 points, proposed the structures. From 6 unlike places it found 2 sites and traced 2 paths between sites, and 4 exchanges with one surface atom, of which DFT followed the lowest if it came within about 0.6 eV of the hops. Every energy here is DFT's, but which sites a saddle joins, and the stability of each point in other directions, rest on that corrected potential. An exchange that DFT didn't follow can still end far below the adatom's lowest site.", "left_out": "The energies have no zero-point or thermal part, and no spin–orbit coupling. The cell is neutral, and the surface has no defects but those named."}, "known_errors": ["No measurement on a strained, capped, alloyed or partly covered metal was compared. Against 87 measured barriers on flat faces, mostly of metals, r²SCAN+rVV10's median error is 26% (0.08 eV), more often too high than too low, which misses our mark of 20%. Between cases that share an adatom or a substrate and differ by over 0.1 eV, it has the right order in 169 of 186 pairs, with a mean error of 47% of the mean difference. The measurements have errors too, and those of different laboratories sometimes differ severalfold. On the 67 that all three have, the median errors are 25% in r²SCAN+rVV10, 26% in PBEsol and 19% in RPBE.", "Against 26 measured adsorption energies of metal atoms, nearly all on metals, r²SCAN+rVV10's median error is 26% (0.53 eV; always guessing the measured median gives 15%), and it binds too strongly in 21. That misses our mark of 10%.", "A harder search from other starts, begun on another potential, was made for 24 random cases of this sort. It changed none of 31 barriers by over 0.03 eV, and 2 more had a value in only one of the searches. Rearranged structures are only met by chance, and it met one over 0.1 eV below the usual search's lowest in 1 of those cases. In one its lowest site was 1.6 eV (20%) higher.", "In 15 random cases on flat metals, two more layers with a finer k-mesh and more vacuum changed barriers by a mean of 0.01 eV (2% of their mean size) and at most 0.03 eV, and adsorption energies by a mean of 0.04 eV (1% or less of their mean size) and at most 0.14 eV. In 1 case the larger cell gave no barrier. In one more the two cells' lowest sites were unlike structures, 2.8 eV apart.", "In 11 random cases on flat metals, a wider cell changed barriers by a mean of 0.01 eV (3% of their mean size) and at most 0.07 eV, and adsorption energies by a mean of 0.04 eV (1% of their mean size) and at most 0.11 eV. In one more the two cells' lowest sites were unlike structures, 1.1 eV apart."], "meanings": "An adsorption energy is from the clean slab and the free atom, and is negative where the atom binds. A barrier for hopping is the highest saddle on the lowest route that was found from the adatom's lowest site to a copy of it, less that site's energy. A structure counts as rearranged, and not as a site, if an atom of the slab has left its place, or if the adatom lies over 2 Å below where it would touch the slab from above (by covalent radii).", "energies_eV": {"barrier for hopping, in the easiest direction": {"r²SCAN+rVV10": 0.088, "PBEsol": 0.1, "RPBE": 0.091}, "adsorption energy": {"r²SCAN+rVV10": -4.122, "PBEsol": -4.085, "RPBE": -3.269}}, "agreement_between_methods": ["The barrier for hopping spans 0.012 eV among these 3 methods, or 13% of their mean size.", "The adsorption energy spans 0.853 eV among these 3 methods, or 22% of their mean size.", "They agree on the sign of each energy that more than one of them gives."], "rates_per_second": {"about": "At 25, 100, 250 and 400 °C, for crossing one copy of that saddle from the site that its barrier counts from, by transition-state theory with no tunnelling or recrossing. Every method takes r²SCAN+rVV10's prefactors, which treat the adatom alone, on a held slab, as a quantum harmonic oscillator. The prefactors haven't been checked against measurements, and an error of 0.1 eV in a barrier changes a rate 49-fold at 25 °C and 5.6-fold at 400 °C.", "hopping, in the easiest direction": {"prefactor": "1.9e12, 1.9e12, 1.9e12, 1.9e12 (from vibrations of 2.4, 2.4 and 5.9 THz at the site, and 3.1 and 6.0 THz across the saddle)", "note": "The barrier is under 3 kT from 100 °C in r²SCAN+rVV10 and RPBE, and from 250 °C in PBEsol. The motion is then no longer by separate hops, and the rate is only a scale.", "r²SCAN+rVV10": "6.1e10, 1.2e11, 2.7e11, 4.1e11", "PBEsol": "3.9e10, 8.4e10, 2.1e11, 3.4e11", "RPBE": "5.5e10, 1.1e11, 2.5e11, 3.9e11", "fastest_over_slowest": "1.6, 1.5, 1.3, 1.2"}}, "routes_in_r²SCAN+rVV10": {"barrier for hopping, in the easiest direction": "Routes of this height span the whole plane. On the corrected potential one of them has 2 moves, of 1.6 and 1.6 Å, and advances by (1.4, -2.3) Å."}, "sites_and_saddles_in_r²SCAN+rVV10": {"lowest site": {"place": "an hcp hollow (above an atom of the second layer)", "nearest_neighbours_A": "3 W at 2.56", "height_over_the_clean_slab's_outermost_atom_A": 2.03, "most_displaced_atom_of_the_slab": "W, by 0.03 Å", "adatom's_Bader_charge_e": -0.13, "adatom's_Hirshfeld_moment_muB": 0.0, "change_in_the_work_function_eV": -0.46, "atoms_around_the_adatom_A": "Cu 0.00 0.00 0.00; W 1.36 -0.79 -2.01; W 0.00 1.58 -2.01; W -1.37 -0.79 -2.01; W 2.69 1.55 -2.01; W 0.00 -3.11 -2.01; W -2.69 1.55 -2.01"}, "saddle of the hop": {"energy_over_the_lowest_site_eV": 0.088, "place": "a bridge", "nearest_neighbours_A": "2 W at 2.49, 1 W at 2.92", "height_over_the_clean_slab's_outermost_atom_A": 2.04, "most_displaced_atom_of_the_slab": "W, by 0.09 Å", "adatom's_Bader_charge_e": -0.1, "adatom's_Hirshfeld_moment_muB": 0.0, "change_in_the_work_function_eV": -0.46, "adatom's_rough_share_of_the_motion_along_the_path": 0.98, "atoms_around_the_adatom_A": "Cu 0.00 0.00 0.00; W 0.81 1.15 -2.05; W -0.59 -1.28 -2.05; W -1.86 1.08 -1.97; W 2.08 -1.20 -1.98; W -3.27 -1.24 -2.04; W -0.56 3.46 -2.04; W 0.78 -3.59 -2.03; W 3.49 1.13 -2.03"}, "other site 1": {"energy_over_the_lowest_site_eV": 0.056, "place": "an fcc hollow (above no atom of the second layer)", "nearest_neighbours_A": "3 W at 2.57", "height_over_the_clean_slab's_outermost_atom_A": 2.05, "most_displaced_atom_of_the_slab": "W, by 0.03 Å", "adatom's_Bader_charge_e": -0.11, "adatom's_Hirshfeld_moment_muB": 0.0, "change_in_the_work_function_eV": -0.46, "atoms_around_the_adatom_A": "Cu 0.00 0.00 0.00; W -1.36 0.79 -2.03; W 0.00 -1.57 -2.03; W 1.36 0.79 -2.03; W -2.68 -1.55 -2.04; W 0.00 3.10 -2.04; W 2.69 -1.55 -2.04"}}, "clean_surface": {"work_function_eV": {"r²SCAN+rVV10": 5.53, "PBEsol": 5.45, "RPBE": 5.14}, "top_layer's_d_band_centre_from_the_Fermi_level_eV": {"r²SCAN+rVV10": {"W": 0.2}}}, "free_atom": {"moment_muB": {"r²SCAN+rVV10": 1.0, "PBEsol": 1.0, "RPBE": 1.0}}, "run_times": ["r²SCAN+rVV10 relaxation of a bulk metal in the DFT code (2 atoms): 12 s on 8 vCPUs (AMD EPYC).", "r²SCAN+rVV10 relaxation of a clean slab (64 atoms): 346 s on 16 vCPUs (AMD EPYC).", "search for sites and paths on the learned potential PET-MAD-S v1.6.0 (65 atoms): 288 s on 8 vCPUs (AMD EPYC).", "r²SCAN+rVV10 single points that steer the search in the DFT code, 2 runs (65 atoms): 31 to 210 s each on 16 vCPUs (AMD EPYC).", "search for sites and paths on the learned potential PET-MAD-S v1.6.0, corrected to the DFT points so far, 3 runs (65 atoms): 88 to 342 s each on 8 vCPUs (AMD EPYC, Intel Xeon).", "r²SCAN+rVV10 points that settle a minimum, and its search for lower states, in the DFT code, 2 runs (65 atoms): 395 to 491 s each on 16 vCPUs (AMD EPYC).", "r²SCAN+rVV10 points that settle a saddle, and its search for lower states, in the DFT code (65 atoms): 476 s on 16 vCPUs (AMD EPYC).", "r²SCAN+rVV10 single point of a clean slab, with the search for lower states, in the DFT code (64 atoms): 337 s on 16 vCPUs (AMD EPYC).", "r²SCAN+rVV10 states of a free atom in the DFT code (1 atoms): 31 s on 8 vCPUs (AMD EPYC).", "r²SCAN+rVV10 single points for the adatom's vibrations in the DFT code, 2 runs (65 atoms): 185 to 640 s each on 16 vCPUs (AMD EPYC, Intel Xeon).", "PBEsol relaxation of a bulk metal in the DFT code (2 atoms): 8 s on 8 vCPUs (AMD EPYC).", "PBEsol relaxation of a clean slab, 2 runs (64 atoms): 23 to 179 s each on 16 vCPUs (AMD EPYC).", "PBEsol single point of a clean slab, with the search for lower states, in the DFT code (64 atoms): 173 s on 16 vCPUs (AMD EPYC).", "PBEsol states of a free atom in the DFT code (1 atoms): 11 s on 8 vCPUs (AMD EPYC).", "PBEsol points that settle a minimum, and its search for lower states, in the DFT code, 2 runs (65 atoms): 300 to 345 s each on 16 vCPUs (AMD EPYC, Intel Xeon 6975P-C).", "PBEsol points that settle a saddle, and its search for lower states, in the DFT code (65 atoms): 214 s on 16 vCPUs (AMD EPYC).", "RPBE relaxation of a bulk metal in the DFT code (2 atoms): 8 s on 8 vCPUs (AMD EPYC).", "RPBE relaxation of a clean slab, 2 runs (64 atoms): 21 to 195 s each on 16 vCPUs (AMD EPYC).", "RPBE single point of a clean slab, with the search for lower states, in the DFT code (64 atoms): 189 s on 16 vCPUs (AMD EPYC).", "RPBE states of a free atom in the DFT code (1 atoms): 11 s on 8 vCPUs (AMD EPYC).", "RPBE points that settle a minimum, and its search for lower states, in the DFT code, 2 runs (65 atoms): 214 to 321 s each on 16 vCPUs (AMD EPYC, Intel Xeon 6975P-C).", "RPBE points that settle a saddle, and its search for lower states, in the DFT code (65 atoms): 446 s on 16 vCPUs (AMD EPYC)."]}